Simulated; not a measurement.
{"formula": "C4H4N2O2", "space_group": "Pbca", "property": "Bader charges", "method": {"name": "r²SCAN+rVV10, with Bader's analysis of the density", "program": "our DFT code", "known_error": "In our tests on over 100 crystals, our DFT code's and VASP's mean charges of an element differed by 0.01 e in the median, and by about 0.3 e at most, in perchlorates, where our DFT code's match a calculation with all the electrons."}, "notes": ["Sites are numbered by element in the order of the structure's list, and are given only where an element's atoms differ by 0.05 e or more.", "A Bader charge is not an oxidation state: in a salt it's usually smaller, and in an alloy it also counts how the atoms share the space.", "Our own script averages the atoms' charges, and gives any maximum of the density on a bond between two like atoms of a non-metal or metalloid to those atoms.", "The remaining notes are on the crystal's structure and ground state.", "In a crystal of molecules, the gap in r²SCAN+rVV10 was typically 35 to 45% narrower than by G₀W₀ in our tests."], "structure": {"cell": {"a": 6.164, "b": 10.707, "c": 6.981}, "sites": [["C", "8c", 0.0984, 0.0119, 0.0671], ["C", "8c", 0.2017, 0.6089, 0.6082], ["H", "8c", 0.0935, 0.1531, 0.2352], ["H", "8c", 0.2186, 0.0681, 0.9901], ["O", "8c", 0.0317, 0.0687, 0.2373], ["N", "8c", 0.2207, 0.2034, 0.6464]], "relaxed_in": "r²SCAN+rVV10", "starting_structure": "a measured one from the Crystallography Open Database"}, "values": {"mean_charges_e": {"C": 0.86, "H": 0.38, "O": -1.16, "N": -1.32}, "charges_of_unlike_sites_e": {"C1": 0.7, "C2": 1.02, "H1": 0.64, "H2": 0.13}, "mean_basin_volumes_Å3": {"C": 7.1, "H": 3.6, "O": 15.0, "N": 21.1}}, "ground_state": {"method": "r²SCAN+rVV10", "program": "our DFT code", "energy_above_hull_meV_per_atom": 373, "magnetic_order": "none"}, "notes_on_the_results": {"notes": ["The remaining notes are on the crystal's structure and ground state.", "Its volume ends 6% smaller than in the measured structure from which it began. The calculation leaves out thermal and zero-point expansion.", "Another structure of this formula, a measured one (COD 2233232) in space group Pna2_1, made of separate C₄H₄O₂N₂ molecules whose atoms are bonded differently, lies 225 meV per atom below the crystal."]}, "run_times": {"this_property": ["Our DFT code, r²SCAN+rVV10 single point with Bader charges (48 atoms, 90 k-points): 28 s on 16 vCPUs (Intel Xeon)."]}}